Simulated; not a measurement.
{"formula": "ZnZrO3", "space_group": "R-3c", "property": "Seebeck coefficient against doping and temperature", "of": {"carriers": "electrons"}, "method": {"name": "Boltzmann equation at a constant relaxation time, on HSE06's bands with spin–orbit coupling, as our own script fitted them to its levels and r²SCAN's", "program": "The DFT code and BoltzTraP2 26.3.1", "known_error": "In our only tests with gaps over 1 eV in r²SCAN, on three oxides and TiCoSb, whose gaps reach 2.2 eV, it fell short of all 14 measured coefficients, typically by a third."}, "notes": ["BoltzTraP2 interpolated the bands from 98 k-points that symmetry leaves distinct, and misses further points near the edges by about 4 meV.", "Each mass is that of one parabolic band with as many electrons and the same conductivity or Seebeck coefficient.", "The values without an axis are for grains of all orientations side by side.", "While one sign of carrier conducts, the coefficient depends on how the relaxation time changes with energy, and not on its length. The second set of values has scattering in proportion to the density of states, which in doped crystals missed measurements by more, nearly always falling short, and sometimes had the wrong sign.", "Doping only moves the Fermi level in the static crystal's bands, which is crude at 10²¹ per cm³. Phonon drag and polarons are left out, and whether the crystal can be so doped or so heated isn't calculated.", "The remaining notes are on the crystal's structure and ground state.", "The gap in r²SCAN is typically 20 to 30% too narrow, by our tests."], "caution": "Some of these results are doubtful; see the notes after them.", "structure": {"cell": {"a": 5.346, "c": 14.573}, "sites": [["Zn", "6a", 0, 0, 0.25], ["Zr", "6b", 0, 0, 0], ["O", "18e", 0.3575, 0, 0.25]], "relaxed_in": "r²SCAN", "starting_structure": "a guess, made by putting other elements into a known structure and scaling its cell"}, "values": {"net_doping_per_cm3": [1e+18, 1e+19, 1e+20, 1e+21], "seebeck_coefficient_microvolt_per_K": {"300 K": [-400, -210, -68, null], "600 K": [-493, -298, -126, -72], "900 K": [-555, -359, -180, -109]}, "seebeck_coefficient_with_scattering_by_density_of_states_microvolt_per_K": {"300 K": [-348, -164, -39, null], "600 K": [-438, -244, -79, 48], "900 K": [-490, -294, -114, 26]}, "seebeck_coefficient_by_axis_microvolt_per_K": {"a": {"300 K": [-401, -210, -68, null], "600 K": [-493, -297, -125, -62], "900 K": [-553, -356, -176, -97]}, "c": {"300 K": [-399, -209, -68, null], "600 K": [-493, -298, -129, -101], "900 K": [-566, -370, -196, -146]}}, "conductivity_over_relaxation_time_1e18_per_ohm_m_s": {"300 K": [0.059, 0.58, 5.3, null], "600 K": [0.055, 0.55, 5.1, 30], "900 K": [0.05, 0.49, 4.6, 27]}, "conductivity_over_relaxation_time_by_axis_1e18_per_ohm_m_s": {"a": {"300 K": [0.072, 0.71, 6.5, null], "600 K": [0.067, 0.66, 6.2, 33], "900 K": [0.06, 0.6, 5.5, 31]}, "c": {"300 K": [0.034, 0.33, 3.0, null], "600 K": [0.031, 0.31, 2.9, 22], "900 K": [0.029, 0.29, 2.7, 21]}}, "fermi_level_above_the_conduction_band_bottom_eV": {"300 K": [-0.06, 0.01, 0.15, null], "600 K": [-0.17, -0.04, 0.13, 0.47], "900 K": [-0.31, -0.12, 0.09, 0.42]}, "conductivity_mass_in_electron_masses": {"300 K": [0.48, 0.48, 0.53, null], "600 K": [0.51, 0.52, 0.56, 0.95], "900 K": [0.56, 0.57, 0.61, 1.0]}, "seebeck_mass_in_electron_masses": {"300 K": [0.48, 0.49, 0.5, null], "600 K": [0.5, 0.5, 0.51, 1.2], "900 K": [0.54, 0.54, 0.58, 1.3]}, "highest_power_factor_over_relaxation_time_1e10_W_per_m_K2_s": {"300 K": 3.5, "600 K": 15, "900 K": 32}, "doping_at_that_power_factor_per_cm3": {"300 K": 9e+20, "600 K": 1e+21, "900 K": 1e+21}, "seebeck_coefficient_at_that_power_factor_microvolt_per_K": {"300 K": -35, "600 K": -72, "900 K": -109}, "with_a_coefficient_of_at_least_100_microvolt_per_K": {"highest_power_factor_over_relaxation_time_1e10_W_per_m_K2_s": {"300 K": 3.0, "600 K": 8.0}, "doping_at_that_power_factor_per_cm3": {"300 K": 3e+19, "600 K": 9e+19}, "seebeck_coefficient_at_that_power_factor_microvolt_per_K": {"300 K": -136, "600 K": -135}}, "gap_of_these_bands_eV": 5.36}, "ground_state": {"method": "r²SCAN", "program": "dft", "energy_above_hull_meV_per_atom": 98, "magnetic_order": "none"}, "notes_on_the_results": {"notes": ["The bands are r²SCAN's, corrected by a fit to HSE06's own levels at 54 k-points. Near the edges the fit misses a point that is left out of it by about 6 meV, on average.", "The bands have a gap of 5.36 eV, against a gap of 4.22 eV in r²SCAN with spin–orbit coupling.", "Within 0.3 eV of their bottom, the conduction bands have minima at Γ (one valley). Near the valence band's top the fit misses one of HSE06's own levels by 38 meV.", "A null Seebeck coefficient at one doping is where the Fermi level would lie over 0.5 eV beyond the gap, which wasn't calculated.", "The highest power factor is sought among the dopings of 10¹⁷ to 10²¹ per cm³ that give the coefficient the carriers' own sign, and leave the Fermi level within 0.5 eV of the gap. At 300, 600 and 900 K it is still rising at one of those limits. At 300 and 600 K its coefficient is under 100 μV/K in size, so the carriers' own conduction of heat would leave a poor thermoelectric."]}, "run_times": {"this_property": ["r²SCAN+SOC single point with band energies, 2 runs (10 atoms, 108 k-points): 10 s (bands at 44 k-points) and 21 s (bands at 74 k-points) on 16 vCPUs (Intel Xeon).", "r²SCAN+SOC single point with band energies, 2 runs (10 atoms, 108 k-points): 13 s (bands at 6 k-points) and 21 s (bands at 8 k-points) on 4 vCPUs (Intel Xeon).", "Gaussian-process model of a hybrid's correction to the bands, 3 runs: 1 s each on 4 vCPUs (AMD EPYC), summing to 3 s.", "HSE06+SOC single point with band energies, 2 runs (10 atoms, 3×3×3 k-mesh, light settings): 91 s (bands at 20 k-points) and 2.5 min (bands at 28 k-points) on 16 vCPUs (Intel Xeon).", "BoltzTraP2, band interpolation and Boltzmann transport (10 atoms, 11 bands, 98 irreducible k-points): 8 s on 4 vCPUs (AMD EPYC).", "BoltzTraP2, band interpolation and search for valleys (10 atoms, 11 bands, 98 irreducible k-points): 3 s on 4 vCPUs (AMD EPYC).", "Together these used 76 vCPU-minutes."]}}